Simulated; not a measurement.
{"formula": "LiYSiO4", "space_group": "P2_1/c", "property": "refractive index and optical absorption", "method": {"name": "r²SCAN by independent particles, moved to HSE06's gap, without excitons, local fields, phonons or spin–orbit coupling", "program": "dft", "known_error": "In our tests on 54 crystals with direct gaps over 1.2 eV, it missed the refractive index measured below the gap by 3% on average, while Abbe numbers were about a quarter too high, and absorption near the edge was often only half the measured."}, "notes": ["The onsets share the error of HSE06's gap. In our tests on 19 crystals other than halides to which it gave over 6 eV, HSE06 missed the measured gap, mostly an edge of absorption, by 0.65 eV on average, and was usually too narrow.", "The remaining notes are on the crystal's structure and ground state.", "The gap in r²SCAN is typically 20 to 30% too narrow, by our tests."], "structure": {"cell": {"a": 5.405, "b": 6.181, "c": 10.835, "beta": 113.59}, "sites": [["Li", "4e", 0.0799, 0.1337, 0.4305], ["Y", "4e", 0.4465, 0.6177, 0.6523], ["Si", "4e", 0.0947, 0.6512, 0.3588], ["O", "4e", 0.1843, 0.6633, 0.9747], ["O", "4e", 0.2252, 0.0713, 0.9447], ["O", "4e", 0.2312, 0.1402, 0.2236], ["O", "4e", 0.2393, 0.6613, 0.2518]], "relaxed_in": "r²SCAN", "starting_structure": "a calculated one from the Materials Project"}, "values": {"refractive_index_at_long_wavelengths": 1.7, "electronic_permittivity": 2.89, "refractive_index_at_589_nm": 1.72, "refractive_index_at_589_nm_by_polarisation": {"along b": 1.71, "at 6° from c": 1.71, "nearly perpendicular to the bc plane": 1.73}, "birefringence_at_long_wavelengths": 0.025, "birefringence_at_589_nm": 0.027, "abbe_number": 64, "onset_of_direct_absorption_at_1_per_μm_eV": 7.49, "onset_above_band_gap_eV": 0.51, "onset_of_direct_absorption_at_10_per_μm_eV": 7.94, "direct_absorption_at_589_nm_per_μm": 0, "efficiency_of_an_ideal_solar_cell_0.5_μm_thick_by_direct_absorption_percent": 0.0}, "ground_state": {"method": "r²SCAN", "program": "dft", "energy_above_hull_meV_per_atom": 0, "magnetic_order": "none"}, "notes_on_the_results": {"notes": ["Every transition is moved up by 1.10 eV, which makes the least direct gap 6.98 eV, as in HSE06. That is also its band gap.", "The transition across r²SCAN's least direct gap, at Γ, is weak: its Kane energy 2|p|²/m is 0.07 eV, as a mean over polarisations. The first transition at that point whose mean Kane energy is 1 eV or more lies 0.50 eV higher.", "Direct absorption that is under 1 per μm, but can still matter in a thick piece, begins at the least direct gap of 6.98 eV.", "Some polarisation reaches 1 per μm at 7.47 eV, and at 7.60 eV all of them do, a spread of 0.13 eV. The first polarisation lies along b and the last at 52° from c, 90° apart.", "Up to 14 eV, the mean ε₂, smoothed, has a peak of 4.2 at 11.2 eV."]}, "run_times": {"this_property": ["HSE06 single point with band energies (28 atoms, 18 k-points, bands at 6 k-points): 28 s on 16 vCPUs (AMD EPYC).", "r²SCAN single point with independent-particle optics, 2 runs (28 atoms, 48 k-points): 30 s (1 k-point for the optics, 74 empty bands) and 7.7 min (101 empty bands) on 4 vCPUs (AMD EPYC).", "Together these used 40 vCPU-minutes."]}}